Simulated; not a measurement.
{"formula": "Al", "space_group": "P6_3/mmc", "property": "Raman spectrum", "method": {"name": "harmonic modes at Γ, from force constants by perturbation theory in r²SCAN", "program": "The DFT code, with our own scripts for the modes and their symmetries", "known_error": "In our tests on 8 metals, half of 23 measured Raman lines were met within 2.1%, but three were 13 to 15% off."}, "notes": ["The lines' areas aren't calculated.", "The k-points can move a metal's low modes far: in our tests a denser mesh raised one by half in one metal, and made a large imaginary one real in another."], "caution": "Some of these results are doubtful; see the notes after them.", "values": {"lines_allowed_by_symmetry": 1, "strongest_line_cm-1": 161, "strongest_line_percent_of_area": null, "strongest_line_efficiency_1e-9_per_cm_per_sr": null, "total_efficiency_1e-9_per_cm_per_sr": null, "lines": [{"frequency_cm-1": 161, "symmetry": "E2g"}], "optical_modes_by_where_symmetry_allows_them": {"Raman": "E2g", "neither Raman nor infrared": "B1g"}}, "structure": {"cell": {"a": 2.818, "c": 4.658}, "sites": [["Al", "2c", "1/3", "2/3", 0.25]], "relaxed_in": "r²SCAN", "starting_structure": "a calculated one from the Materials Cloud three-dimensional crystals database, as copied in the data set Massive Atomic Diversity"}, "ground_state": {"method": "r²SCAN", "program": "dft", "energy_above_hull_meV_per_atom": 39, "magnetic_order": "none"}, "notes_on_the_results": {"notes": ["In r²SCAN the crystal has no gap, so any laser would be in resonance.", "A separate calculation of its harmonic spectrum, by frozen waves, found no imaginary mode at its own wavevectors.", "The remaining notes are on the crystal's structure and ground state.", "Another structure of this formula, a measured one (COD 9012002) in space group Fm-3m, lies 38 meV per atom below the crystal."]}, "run_times": {"this_property": ["r²SCAN DFPT Γ-point phonons with their ground state (2 atoms, 7,406 k-points): 14 s on 16 vCPUs (AMD EPYC)."]}}